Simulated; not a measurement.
{"formula": "BaF2", "space_group": "Fm-3m", "property": "relaxed structure and ground state", "method": {"name": "r²SCANh", "program": "dft", "in_general": "The crystal is relaxed with density functional theory in a plane-wave PAW code, using r²SCANh, a hybrid of r²SCAN with a tenth of exact exchange, with spin. DFT starts from a learned potential's guess (PET-MAD or PET-OMat) where that lies near the starting structure, and from the starting structure too where the guess goes far. A few collinear magnetic orders are tried wherever a moment survives, and the relaxation keeps the starting symmetry unless such an order lowers it. All this is at 0 K, for perfectly ordered crystals, without zero-point energy, spin–orbit coupling, a Hubbard U or long-range dispersion forces. Here r²SCAN relaxes each crystal first and searches its magnetic orders. r²SCANh then relaxes it again on a coarser k-mesh, and its energy is corrected to the usual mesh by the change that r²SCAN shows between the two. That leaves an error of about 2 meV per atom in an insulator, and up to 20 in a metal. Where both functionals give a crystal no moments and a gap of over 0.15 eV, and r²SCAN shows that the coarser mesh displaces its structure, that is corrected in the same way."}, "values": {"volume_Å3_per_atom": 19.73, "density_g_per_cm3": 4.92, "formation_energy_eV_per_atom": -4.222, "band_gap_eV": 8.4, "least_direct_gap_eV": 8.51, "magnetic_order": "none"}, "structure": {"cell": {"a": 6.187}, "sites": [["Ba", "4a", 0, 0, 0], ["F", "8c", 0.25, 0.25, 0.25]], "relaxed_in": "r²SCANh", "starting_structure": "a measured one from the Crystallography Open Database", "before_relaxation": {"space_group": "Fm-3m", "cell": {"a": 6.2}, "sites": [["Ba", "4a", 0, 0, 0], ["F", "8c", 0.25, 0.25, 0.25]]}}, "measured": ["Measured at an unlisted temperature: a = 6.200 Å (Wyckoff, Crystal Structures, volume 1, 1963; COD 9009004). The relaxed volume is 0.6% smaller."], "notes_on_the_results": {"notes": ["Relaxed BaF₂: space group Fm-3m, 3 atoms in the primitive cell, 19.73 Å³ per atom, 4.92 g/cm³", "Neighbours: Ba has 8 F at 2.68 Å [BaF₈ cube]. F has 4 Ba at 2.68 Å.", "Formation energy: −4.222 eV per atom, from bcc Ba (space group Im-3m) and F₂ molecules.", "Magnetism: no moments.", "r²SCAN had relaxed the crystal to 19.81 Å³ per atom.", "Band gap (r²SCANh): 8.40 eV, indirect, from a point near k = (0.46, 0.46, 0) to Γ. The least direct gap is 8.51 eV, at Γ. On this structure r²SCAN's gap is 7.43 eV, and its least direct gap is 7.53 eV. Here k is in the reciprocal axes of the conventional cell."]}, "run_times": {"this_calculation": ["r²SCAN single point, 4 runs (3 atoms): from 2 s to 5 s (both of those: 9×9×9 k-mesh) on 4 vCPUs (Intel Xeon), summing to 14 s.", "r²SCAN relaxation (3 atoms, 6×6×6 k-mesh, 4 steps): 3 s on 4 vCPUs (Intel Xeon).", "r²SCANh relaxation (3 atoms, 4×4×4 k-mesh, 4 steps): 7 s on 16 vCPUs (Intel Xeon).", "r²SCAN single point with band energies, 2 runs (3 atoms, 6×6×6 k-mesh): 1 s (bands at 11 k-points) and 2 s (bands at 46 k-points) on 4 vCPUs.", "r²SCANh single point with band energies (3 atoms, 5×5×5 k-mesh, bands at 2 k-points): 4 s on 16 vCPUs (Intel Xeon).", "Together these used 4.3 vCPU-minutes."]}}